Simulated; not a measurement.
{"formula": "Rb3Cr(OH)6", "space_group": "R-3c", "property": "band gap and magnetic moments under pressure", "method": {"name": "r²SCAN+U (U = 1 eV on Cr), from cells of slightly less and more volume with the shape and atoms relaxed, at 0 K", "program": "dft", "known_error": "In our tests of r²SCAN on nine mostly stiff crystals without moments, the gap's dE/d ln V was on average 1.0 eV from the measured one and its dE/dP 7 meV per GPa, though a soft crystal's error per GPa can be many times that, and those tests say nothing of a magnet's slopes."}, "notes": ["The remaining notes are on the crystal's structure and ground state.", "In our tests on oxides, the gap in r²SCAN with a U missed measured ones by 0.5 eV on average, and was about as often too wide as too narrow.", "r²SCAN+U can choose the wrong magnetic order, or give one to a crystal that really has none."], "caution": "The crystal's structure or ground state is in some doubt; see the notes after the results.", "structure": {"cell": {"a": 11.123, "c": 11.375}, "sites": [["Rb", "18e", 0.3731, 0, 0.25], ["Cr", "6b", 0, 0, 0], ["O", "36f", 0.0087, 0.1506, 0.3948], ["H", "36f", 0.0552, 0.1447, 0.3255]], "relaxed_in": "r²SCAN+U (U = 1 eV on Cr)", "starting_structure": "a calculated one from the Materials Project"}, "values": {"gap_slope_with_pressure_meV_per_GPa": 120, "gap_slope_with_log_volume_eV": -3.3, "least_direct_gap_slope_with_log_volume_eV": -3.42, "log_moment_slope_with_log_volume": 0.04, "hydrostatic_bulk_modulus_GPa": 27.4}, "ground_state": {"method": "r²SCAN+U", "program": "dft", "energy_above_hull_meV_per_atom": 0, "band_gap_eV": 3.14, "magnetic_order": "antiferromagnetic"}, "notes_on_the_results": {"notes": ["With 2% less and more volume (steps of 0.02 in ln V), and the shape and atoms relaxed, in the same magnetic order, the pressure changes by +0.59 and −0.51 GPa, which is a bulk modulus of 27.4 GPa. Each 1% of volume changes a by 0.23% and c by 0.54%.", "The r²SCAN+U gap changes by +67 meV when squeezed and by −65 meV when stretched, so dE/d ln V is −3.30 eV and dE/dP is 120.3 meV per GPa.", "The least direct gap changes by +69 meV when squeezed and by −68 meV when stretched, so its dE/d ln V is −3.42 eV and its dE/dP is 124.8 meV per GPa.", "The integral of the spin density's size, which is 0.20 μB per atom, changes by −0.09% when squeezed and by +0.08% when stretched, so d ln m/d ln V is 0.04.", "The remaining notes are on the crystal's structure and ground state.", "Learned potentials relaxed some other structures of this formula and put them higher, and DFT didn't calculate them, so one may still be lower."]}, "run_times": {"this_property": ["r²SCAN+U relaxation in a fixed cell, 5 runs (32 atoms, 5×5×5 k-mesh, spin-polarised): from 26 s (1 step) to 42 s (5 steps) on 16 vCPUs (AMD EPYC), summing to 2.8 min.", "r²SCAN+U single point with band energies, 3 runs (32 atoms, 5×5×5 k-mesh, bands at 29 k-points, spin-polarised): 23 to 24 s each on 16 vCPUs (AMD EPYC), summing to 71 s.", "Together these used 63 vCPU-minutes."]}}